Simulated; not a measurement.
{"formula": "BaMg5Ag2", "space_group": "Immm", "property": "relaxed structure and formation energy", "method": {"name": "r²SCAN", "program": "dft", "known_error": "On alloys and other crystals with few anions or none in our tests, it missed measured formation enthalpies by 0.05 eV per atom and volumes by 1.5% on average. Its competing phases and elements may have used any of our builds. Put on one zero, their energies agreed within 0.13 meV per atom in nine of ten, but about one magnetic run in fifty ended in another state."}, "notes": ["A learned potential took the relaxation's first steps, and DFT finished it. No distortion of lower symmetry was looked for, except any that an order of spins or orbitals brings, so the crystal may be unstable against one.", "The hull is built from a list of measured and predicted phases of these elements, in the same method. Most of those were relaxed by a learned potential and then loosely by DFT, which in a few left the potential's cell as it was.", "In our tests the cohesive energies of 22 transition metals missed by 0.4 eV per atom on average, and a compound carries its elements' errors in proportion.", "The states at the Fermi level are averaged over about 0.1 eV.", "A label such as Mg1 counts that element's sites, in the structure's order.", "The formation energy is relative to bcc Ba, hcp Mg and fcc Ag.", "Our list of phases has no other structure of this formula, so none was compared."], "values": {"formation_energy_eV_per_atom": -0.15, "energy_above_hull_meV_per_atom": 25, "cohesive_energy_eV_per_atom": 2.19, "band_gap_eV": 0.0, "states_at_fermi_level_per_eV_per_atom": 0.62, "unenhanced_sommerfeld_coefficient_mJ_per_K2_per_mol_of_atoms": 1.46, "density_g_per_cm3": 3.85, "volume_Å3_per_atom": 25.62, "magnetic_order": "none", "dimensions_of_bonding": 3, "is_polar": false, "nearest_neighbours_Å": {"Mg–Ag": 2.7, "Ba–Ag": 3.53}, "neighbours": {"Ba": "4 Ag at 3.53 Å and 14 Mg (8 at 3.88, 4 at 4.02 and 2 at 4.21 Å)", "Mg1": "2 Ag at 2.70 Å (180° apart), 8 Mg at 3.23 Å and 2 Ba at 4.21 Å", "Mg2": "3 Ag (1 at 2.84 and 2 at 2.90 Å), 6 Mg at 3.11 to 3.46 Å and 3 Ba (2 at 3.88 and 1 at 4.02 Å)", "Ag": "7 Mg (1 at 2.70, 2 at 2.84 and 4 at 2.90 Å) and 2 Ba at 3.53 Å"}, "lowest_mixture_of_other_formulas": [{"formula": "BaMg4Ag2", "space_group": "P4_2/mnm", "share_of_atoms": 0.7, "formation_energy_eV_per_atom": -0.191, "structure_is_from": "Alexandria"}, {"formula": "BaMg9Ag2", "space_group": "I4_1/amd", "share_of_atoms": 0.3, "formation_energy_eV_per_atom": -0.14, "structure_is_from": "Alexandria"}], "energy_above_that_mixture_meV_per_atom": 25}, "structure": {"cell": {"a": 4.48, "b": 8.414, "c": 10.876}, "sites": [["Ba", "2a", 0, 0, 0], ["Mg", "2d", 0.5, 0, 0.5], ["Mg", "8l", 0, 0.1846, 0.341], ["Ag", "4j", 0.5, 0, 0.2513]], "relaxed_in": "r²SCAN", "before_relaxation": {"source": "a calculated one from the Alexandria database", "space_group": "Immm", "cell": {"a": 4.571, "b": 8.384, "c": 10.848}, "sites": [["Ba", "2a", 0, 0, 0], ["Mg", "2d", 0.5, 0, 0.5], ["Mg", "8l", 0, 0.1838, 0.3425], ["Ag", "4j", 0.5, 0, 0.25]]}}, "notes_on_the_results": {"notes": ["The relaxed crystal is itself among the listed phases, one from Alexandria.", "No moments survive from a start with parallel spins."]}, "run_times": {"relaxation_and_ground_state": ["The learned potential PET-MAD, first guess at the structure, which DFT may not use (8 atoms): 14 s on 4 vCPUs (AMD EPYC).", "r²SCAN single point, 4 runs (8 atoms): from 8 s (192 k-points, light settings) to 18 s (540 k-points) on 4 vCPUs (AMD EPYC), summing to 61 s.", "r²SCAN relaxation, 2 runs (8 atoms): 10 s (288 k-points, 5 steps) and 10 s (540 k-points, 4 steps) on 16 vCPUs (AMD EPYC).", "r²SCAN single point with band energies (8 atoms, 288 k-points, bands at 193 k-points): 14 s on 16 vCPUs (AMD EPYC).", "Together these used 14 vCPU-minutes."]}}